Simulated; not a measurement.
{"formula": "CaLa5S6", "space_group": "C2/m", "property": "optical response and colour of a metal", "method": {"name": "r²SCAN+rVV10", "program": "dft", "known_error": "In our tests on 21 metals, its reflectance near 633 nm missed the measured one by 4 percentage points in the median, but by 19 to 28 in copper, TiN and AuAl₂, and in an earlier test by 38 in VN."}, "notes": ["The spectrum is that of independent particles, without local fields or spin–orbit coupling. The free electrons' damping isn't calculated, but taken as 0.1 eV. The transitions between bands are smeared by 0.1 eV, and their lifetimes, which would smooth peaks and dips, are left out.", "A reflectance is a flat surface's at normal incidence, and the colour is that of its mirror reflection in daylight. They and ε are means over polarisations. The film is free-standing and has that mean ε, and the sunlight is AM1.5G. The sphere is far smaller than the wavelength, and a value for a range is a mean over photon energy. The dip is the lowest clear local minimum from 390 to 750 nm, and its place is only rough.", "r²SCAN+rVV10 misplaces the f levels of La, so the transitions from or to them are unreliable.", "The lowest plasmon is taken as the first energy at which ε₁ rises through zero with an ε₂ under 2, or under 5 if that zero is sharp. The strongest peak of energy loss can lie far higher."], "structure": {"cell": {"a": 7.136, "b": 12.398, "c": 7.151, "beta": 109.54}, "sites": [["Ca", "2a", 0, 0, 0], ["La", "2d", 0, 0.5, 0.5], ["La", "4g", 0, 0.3333, 0], ["La", "4h", 0, 0.1684, 0.5], ["S", "4i", 0.243, 0, 0.7549], ["S", "8j", 0.2438, 0.1624, 0.2443]], "relaxed_in": "r²SCAN+rVV10", "starting_structure": "a calculated one from the Alexandria database"}, "values": {"unscreened_plasma_energy_of_free_electrons_eV": 4.02, "least_unscreened_plasma_energy_over_polarisations_eV": 3.84, "polarisation_of_plasmon_and_onset": "in the direction in which the crystal conducts best", "lowest_plasmon_eV": 2.17, "interband_onset_eV": null, "width_of_clear_window_above_plasmon_eV": 0.0, "reflectance_percent": {"450 nm": 17, "550 nm": 14, "633 nm": 51, "650 nm": 58}, "permittivity_at_633_nm": {"ε1": -1.9, "ε2": 1.7}, "dip_in_reflectance": {"wavelength_nm": 540, "reflectance_percent": 14}, "interband_ε2": {"0.5 eV": 46, "0.75 eV": 10, "1 eV": 4.2, "1.25 eV": 2.4, "1.5 eV": 1.7, "2 eV": 1.5, "3 eV": 2.0, "5 eV": 3.4}, "plasmonic_quality_−ε1/ε2_at_633_nm": 1.1, "colour_CIELAB": {"L*": 54, "a*": 30, "b*": 11, "C*": 32}, "sunlight_absorbed_by_an_opaque_piece_percent": 41, "daylight_through_a_10_nm_film_percent": 79, "width_of_hyperbolic_range_eV": 0.0, "absorption_of_a_small_sphere_in_water_um2_per_um3": {"400 to 700 nm": 38, "700 to 1350 nm": 18}, "mean_interband_ε2_from_800_to_2500_nm": 8.4}, "ground_state": {"method": "r²SCAN+rVV10", "program": "dft", "energy_above_hull_meV_per_atom": 26, "magnetic_order": "none"}, "notes_on_the_results": {"notes": ["The free electrons' plasma energy is 4.02 eV (4.3 at 35° from a, 3.9 along b and 3.8 at 16° from c). The plasmon is given for light polarised in the direction in which the crystal conducts best. With the transitions between bands, the lowest plasmon lies at 2.17 eV, where that polarisation's ε₁ rises through zero and ε₂, with the free electrons' part, is 1.8.", "Up to 8 eV, the mean ε₂ of the transitions between bands has local peaks of 3.0 at 2.6 eV and 8.2 at 5.7 eV. For light polarised in the direction in which the crystal conducts best, the ε₂ of the transitions between bands is already over 1 at 0.3 eV, the lowest energy that is looked at, so no onset is given. But it falls under 1 higher up. Counting only energies below 5 eV, it stays there longest from 3.43 eV, and that stretch ends at 3.76 eV. It is over 1 at the plasmon, so no clear window, in which it would stay under 1, opens there.", "Between 0.5 and 5 eV, a small sphere of it in water absorbs with its most prominent peak at 1.81 eV, where its cross-section for each volume is 109 μm² per μm³ and ε is −3.3 + 1.6i. The sphere's plasmon needs ε₁ near −3.5 and a small ε₂."]}, "run_times": {"this_property": ["r²SCAN+rVV10 single point with independent-particle optics (12 atoms, 6×6×6 k-mesh, 202 bands, k·p interpolation between the k-points): 81 s on 16 vCPUs (AMD EPYC)."]}}